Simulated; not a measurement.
{"formula": "GaAl3O6", "space_group": "R-3", "property": "core-level shift in X-ray photoemission", "of": {"line": "Ga 2p", "reference": "gallium, in space group 64"}, "method": {"name": "r²SCAN without spin–orbit coupling, with a core electron taken out of one atom in a supercell of 80 atoms, and the valence electrons relaxed (ΔSCF). Our own script subtracts the reference crystal's result", "program": "VASP 6.6.1, with our DFT code and pydefect 0.10.1 for a charged supercell's images", "known_error": "In our tests on 16 lines of oxides with a gap, 11 shifts were 0.4 to 1.5 eV above the measured ones, by 1.1 on average, and the others, which were Ti's and those of the narrow-gap Bi₂O₂Se, were up to 0.8 below them."}, "notes": ["The hole leaves the supercell charged. The screening part includes a correction of +0.71 eV for its periodic images, with the electrons' permittivity of 3.2 to 3.3 that our DFT code gives in r²SCAN.", "Counted from the valence band's top, as the known error's measurements of such crystals are too, a shift tells as much of that top as of the atom's charge. Counted from the Fermi level, as most spectra are, the line would lie higher by up to that top's real distance from the conduction band. The top is r²SCAN's, whose error differs between kinds of state, so a small shift between two crystals with unlike tops may be the functional's.", "A positive shift is a higher binding energy than the reference's. The initial-state part is from the level's depth in the ground state, and the screening part is positive where the hole is screened less well than in the reference. Satellites, vibrations and surfaces are left out.", "The level's depth is from the crystal's own cell, and the screening part from two runs of the supercell with the same settings, with the hole and without. There the hole's atom is a species of its own, and the others may have softer PAW files.", "The reference was calculated at its measured structure.", "The remaining notes are on the crystal's structure and ground state.", "The gap in r²SCAN is typically 20 to 30% too narrow, by our tests."], "structure": {"cell": {"a": 4.816, "c": 26.233}, "sites": [["Ga", "6c", 0, 0, 0.0722], ["Al", "6c", 0, 0, 0.1751], ["Al", "6c", 0, 0, 0.3246], ["Al", "6c", 0, 0, 0.4272], ["O", "18f", 0.0011, 0.3114, 0.1259], ["O", "18f", 0.0115, 0.7051, 0.3746]], "relaxed_in": "r²SCAN", "starting_structure": "an ordered model of a disordered alloy, made by putting other elements into a structure from the Materials Project or the Crystallography Open Database and relaxing it with the learned potential PET-OMat"}, "values": {"binding_energy_from_the_valence_band_top_eV": 1115.27, "binding_energy_shift_eV": -1.13, "initial_state_part_eV": -3.52, "screening_part_eV": 2.39, "counted_from": "the valence band's top", "reference_counted_from": "the Fermi level"}, "ground_state": {"method": "r²SCAN", "program": "our DFT code", "energy_above_hull_meV_per_atom": 13, "magnetic_order": "none"}, "run_times": {"this_property": ["Our DFT code, r²SCAN DFPT permittivity and Born charges with their ground state (20 atoms, 50 k-points, 50-point k-mesh for the density and further k-points of its own for the field's response): 8 s on 16 vCPUs (AMD EPYC).", "pydefect, image-charge correction: 2 s on 4 vCPUs (AMD EPYC).", "Its runs, timed or not, include those on its reference."]}}